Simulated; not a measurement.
{"formula": "Tl2CaThTe4", "space_group": "P2/m", "property": "relaxed structure and formation energy", "method": {"name": "r²SCAN+rVV10", "program": "our DFT code"}, "notes": ["A learned potential took the relaxation's first steps, and DFT finished it. No distortion of lower symmetry was looked for, except any that an order of spins or orbitals brings, so the crystal may be unstable against one.", "The values with spin–orbit coupling rest on a further run, with no atom moved. All the others leave it out. In our tests on ThN and ThTe, the coupling raised the formation energy by 0.01 eV per atom in our DFT code, but by 0.06 and 0.03 in VASP.", "The hull is built from a list of measured and predicted phases of these elements, in the same method. Most of those were relaxed by a learned potential and then loosely by DFT, which in a few left the potential's cell as it was.", "In our tests the cohesive energies of Th to Cm missed by up to 1 eV per atom.", "Without spin–orbit coupling, which lowers free atoms of Tl, Pb, Bi and Po, the cohesive energy is too high.", "A label such as Tl1 counts that element's sites, in the structure's order.", "The formation energy is relative to hcp Tl, fcc Ca, fcc Th and trigonal Te.", "Our list of phases has no other structure of this formula, so none was compared.", "Thorium has no stable isotope, so this crystal is radioactive.", "Without spin–orbit coupling, a narrow gap in r²SCAN+rVV10 of a compound of Sb, Te, Hg or Tl can be too wide as well as too narrow."], "structure": {"cell": {"a": 7.789, "b": 4.554, "c": 8.492, "beta": 107.95}, "sites": [["Tl", "1a", 0, 0, 0], ["Tl", "1e", 0.5, 0.5, 0], ["Ca", "1f", 0, 0.5, 0.5], ["Th", "1g", 0.5, 0, 0.5], ["Te", "2m", 0.2466, 0, 0.7191], ["Te", "2n", 0.2641, 0.5, 0.2783]], "relaxed_in": "r²SCAN+rVV10", "before_relaxation": {"source": "a calculated one from the Alexandria database", "space_group": "P2/m", "cell": {"a": 7.867, "b": 4.596, "c": 8.585, "beta": 107.9}, "sites": [["Tl", "1a", 0, 0, 0], ["Tl", "1e", 0.5, 0.5, 0], ["Ca", "1f", 0, 0.5, 0.5], ["Th", "1g", 0.5, 0, 0.5], ["Te", "2m", 0.2471, 0, 0.7164], ["Te", "2n", 0.2669, 0.5, 0.2813]]}}, "values": {"formation_energy_eV_per_atom": -1.16, "energy_above_hull_meV_per_atom": 17, "cohesive_energy_eV_per_atom": 4.07, "band_gap_eV": 0.97, "gap_is_direct": false, "least_direct_gap_eV": 1.06, "density_g_per_cm3": 6.9, "volume_Å3_per_atom": 35.82, "magnetic_order": "none", "formation_energy_with_spin_orbit_eV_per_atom": -1.123, "band_gap_with_spin_orbit_eV": 0.89, "least_direct_gap_with_spin_orbit_eV": 0.97, "dimensions_of_bonding": 3, "is_polar": false, "nearest_neighbours_Å": {"Th–Te": 3.1, "Ca–Te": 3.18, "Tl–Te": 3.41}, "neighbours": {"Tl1": "6 Te (4 at 3.46 and 2 at 3.49 Å) [TlTe₆ octahedron, angles 82 to 98°]", "Tl2": "6 Te (2 at 3.41 and 4 at 3.45 Å) [TlTe₆ octahedron, angles 81 to 99°]", "Ca": "6 Te (4 at 3.18 and 2 at 3.19 Å) [CaTe₆ octahedron]", "Th": "6 Te (2 at 3.10 and 4 at 3.16 Å) [ThTe₆ octahedron]", "Te1": "1 Th at 3.10 Å, 2 Ca at 3.18 Å and 3 Tl (2 at 3.45 and 1 at 3.49 Å)", "Te2": "2 Th at 3.16 Å, 1 Ca at 3.19 Å and 3 Tl (1 at 3.41 and 2 at 3.46 Å)"}, "lowest_mixture_of_other_formulas": [{"formula": "Tl2ThTe3", "space_group": "C2/m", "share_of_atoms": 0.75, "formation_energy_eV_per_atom": -0.927, "structure_is_from": "Alexandria"}, {"formula": "CaTe", "space_group": "Fm-3m", "share_of_atoms": 0.25, "formation_energy_eV_per_atom": -1.927, "structure_is_from": "the Materials Project"}], "energy_above_that_mixture_meV_per_atom": 17}, "notes_on_the_results": {"notes": ["Through its 6 Te, Tl1 shares edges with 6 Tl, 4 Ca and 2 Th, and corners with 6 Th. Through its 6 Te, Tl2 shares edges with 6 Tl, 2 Ca and 4 Th, and corners with 6 Ca. Through its 6 Te, Ca shares edges with 6 Tl, 2 Ca and 4 Th, and corners with 6 Tl. Through its 6 Te, Th shares edges with 6 Tl, 4 Ca and 2 Th, and corners with 6 Tl.", "No moments survive from a start with parallel spins.", "The band gap is indirect, from the zone-boundary point k = (0, 0, 0.5) to Γ. The least direct gap lies at the zone-boundary point k = (0, 0, 0.5). Here k is in the reciprocal axes of the conventional cell."], "on_the_method": {"known_error": "On compounds with a large volume per atom in our tests, it missed measured formation enthalpies by 0.06 eV per atom and volumes by 1.7% on average. Its competing phases and elements may have used any of our builds. Put on one zero, their energies agreed within 0.13 meV per atom in nine of ten, but about one magnetic run in fifty ended in another state."}}, "run_times": {"relaxation_and_ground_state": ["The learned potential PET-MAD, first guess at the structure, which DFT may not use (8 atoms): 6 s on 4 vCPUs (AMD EPYC).", "Our DFT code, r²SCAN+rVV10 single point, 2 runs (8 atoms): 10 s (48 k-points) and 15 s (32 k-points, spin-polarised) on 4 vCPUs (Intel Xeon).", "Our DFT code, r²SCAN+rVV10 relaxation (8 atoms, 32 k-points, 6 steps): 21 s on 4 vCPUs (Intel Xeon).", "Our DFT code, r²SCAN+rVV10 relaxation (8 atoms, 140 k-points, 4 steps): 11 s on 16 vCPUs (Intel Xeon).", "Our DFT code, r²SCAN+rVV10 single point with band energies (8 atoms, 80 k-points, bands at 137 k-points): 14 s on 16 vCPUs (Intel Xeon).", "Our DFT code, r²SCAN+rVV10 single point with band energies (8 atoms, 80 k-points, bands at 21 k-points): 17 s on 4 vCPUs (Intel Xeon).", "Our DFT code, r²SCAN+rVV10+SOC single point with band energies (8 atoms, 48 k-points, bands at 14 k-points): 19 s on 16 vCPUs (Intel Xeon).", "Together these used 16 vCPU-minutes."]}}